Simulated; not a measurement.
{"subject": "a clean grain boundary", "material": "Ta (bcc)", "boundary": "Σ99 (7 7 10)[1-10] symmetric tilt boundary", "method": "Plane-wave PAW DFT in our DFT code, at 0 K, without vibrations or spin–orbit coupling. The cell is a periodic bicrystal of 114 atoms, with two equivalent boundaries about 13 Å apart. r²SCAN relaxed its atoms (to 0.01 eV/Å, from a shaken start in place of the program's test for saddles) and its third vector, with the other two held at r²SCAN's bulk lattice. The boundary's energy is the bicrystal's excess over the perfect crystal, on the same k-points in the plane. The work of separation is the energy to part one boundary into two faces in the same repeat, so it has no plastic work and no larger reconstruction. The faces are as the cut leaves them, and may keep part of the boundary. r²SCAN relaxed the faces on a coarser mesh, and their energy is on the bicrystal's. The values in PBEsol and RPBE are single points on r²SCAN's structures, scaled evenly to each method's own bulk volume. The bicrystal's mesh has 48 k-points, a Gaussian smearing of 0.15 eV is extrapolated to none, and the smooth cutoff's middle is 450 eV in r²SCAN, 450 eV in PBEsol and 450 eV in RPBE. The search for lower electronic states was on for these energies.", "search": "Potentials only proposed the structures. 10,202 trials, many with annealing, varied the grains' slide and the boundary's number of atoms, in repeats of up to 2 coincidence cells. Most ran on the learned potential NEP89, and the learned potential PET-MAD ranked the best. The first two searches, which were independent, ended on the same energy. r²SCAN relaxed 4 candidates, and this is the lowest that ended soundly, or the simplest within 0.003 J/m² plus 0.7% of it. The cut is the weakest that the potential found among 103 flat and wavy ones, with the two weakest compared in r²SCAN.", "lab_check": "This sort missed its lab check, of clean boundaries in metals. The median of three of our higher-energy boundaries stood for a polycrystal. The energies were measured hot, and ours are at 0 K. Works of separation are unchecked.", "our_tests": "These are of samples from all our crystals. Of 62 boundaries searched again, about three times as long and from other seeds, 4 fell by 3 to 5% in energy and no other by over 1%. In 30, grains 1.7 times as thick changed the energy by 1.3% on average (at most 6.5%), and the excess volume by 0.03 Å (10% of its mean). Relaxing 13 again, with no symmetry and the program's own tolerances and test for saddles, left 12 within 0.5%, while one grain of the other transformed. On six, VASP's r²SCAN was within 3% of our DFT code's in the work of separation, and in the energy within 4%, or 0.003 J/m² for a twin of 0.02.", "doubts": ["Some of these results are doubtful; see the notes after them."], "geometry": {"relation": "The upper grain is the lower one turned by 180° about the boundary's normal.", "disorientation_deg": 62.6, "lower_grain's_directions": {"x": "[1-10]", "y": "[55-7]"}, "r²SCAN_lattice_constants_A": [3.305, 3.305, 3.305], "in_series": ["symmetric tilt about [1-10], at 89.4° (the tilt angle, which is 0° on (001))"]}, "boundary_energy_J_m2": {"r²SCAN": 1.294, "PBEsol": 1.317, "RPBE": 1.202}, "work_of_separation_J_m2": {"r²SCAN": 4.62, "PBEsol": 4.7, "RPBE": 3.96}, "agreement": "The methods agree on the sign of the boundary's energy, and span 9% of r²SCAN's value. The methods agree on the sign of the work of separation, and span 16% of r²SCAN's value.", "r²SCAN_plain_faces": {"about": "r²SCAN relaxed the perfect crystal's slab, 14 Å thick or more and in its smallest repeat, at the flat cut on this plane that the potential found weakest. Where the grains' planes differ, it's the mean of their two slabs. The work to those faces is the work of that cleaving less the boundary's energy.", "work_of_cleaving_the_perfect_crystal_J_m2": 5.93, "work_of_separation_to_those_faces_J_m2": 4.64}, "r²SCAN_form": {"about": "A bond joins atoms within 3.99 Å. An atom is disturbed if its nearest shells, of twelve or more atoms, lie, as a root mean square, over a tenth of the shortest bond from their places in either grain. A hole's radius is the distance from its middle to the nearest nucleus. Counts are for one boundary.", "excess_volume_A3_per_A2": 0.09, "repeat_in_coincidence_cells": 1, "repeat's_area_A2": 76.8, "the_boundary's_plane_is": "no mirror or glide plane", "disturbed_atoms_per_nm2": 28.6, "net_bonds_missing_per_nm2": 3.9, "bonds_cut_in_separation_per_nm2": 57.3, "shortest_distances_A": {"bicrystal": {"Ta–Ta": 2.56}, "bulk": {"Ta–Ta": 2.86}}, "roomiest_hole's_radius_A": {"bicrystal": 2.13, "bulk": 1.85}}, "r²SCAN_sites": {"about": "The 12 most disturbed of the boundary's unlike sites, and then the bulk's.", "columns": ["element", "height_over_the_boundary_A", "in_each_repeat", "bonds", "shortest_bond_A", "mean_bond_A", "voronoi_volume_A3", "bader_charge_e"], "rows": [["Ta", -0.51, 1, 12, 2.56, 2.98, 17.4, -0.27], ["Ta", 0.81, 1, 11, 2.56, 2.89, 17.0, -0.31], ["Ta", -0.13, 1, 15, 2.65, 3.2, 19.8, 0.02], ["Ta", -1.68, 1, 12, 2.56, 2.93, 16.9, -0.25], ["Ta", 1.36, 1, 15, 2.72, 3.2, 19.7, 0.02], ["Ta", 0.99, 1, 13, 2.7, 2.98, 17.5, -0.01], ["Ta", -3.0, 1, 12, 2.56, 2.95, 17.2, -0.24], ["Ta", 1.01, 1, 14, 2.72, 3.09, 18.5, 0.03], ["Ta", 1.02, 1, 15, 2.76, 3.14, 19.2, 0.16], ["Ta", -0.52, 1, 13, 2.65, 3.02, 18.0, -0.03], ["Ta", 0.96, 1, 14, 2.75, 3.05, 17.9, 0.06], ["Ta", 2.07, 1, 14, 2.6, 3.07, 17.2, -0.16], ["Ta", "bulk", null, 14, 2.86, 3.05, 18.0, 0.0]]}, "r²SCAN_other_forms": [{"repeat_in_coincidence_cells": 1, "boundary_energy_J_m2": 1.306, "excess_volume_A3_per_A2": 0.06}, {"repeat_in_coincidence_cells": 1, "boundary_energy_J_m2": 1.309, "excess_volume_A3_per_A2": 0.07}], "r²SCAN_structure": {"about": "The relaxed bicrystal, in Cartesian Å. One boundary lies at z = 13.48, and the other at about 0.", "cell": [[4.674, 0.0, 0.0], [0.0, 16.441, 0.0], [0.0, 0.0, 26.955]], "atoms": ["Ta 2.34 13.96 0.81", "Ta 2.34 0.30 0.96", "Ta 0.00 7.04 0.99", "Ta 0.00 9.82 1.01", "Ta 2.34 3.05 1.02", "Ta 0.00 12.53 1.36", "Ta 2.34 5.68 2.07", "Ta 0.00 15.33 2.34", "Ta 0.00 1.76 2.38", "Ta 2.34 8.49 2.42", "Ta 2.34 11.29 2.51", "Ta 0.00 4.50 3.01", "Ta 2.34 14.08 3.43", "Ta 0.00 7.32 3.67", "Ta 2.34 0.54 3.70", "Ta 0.00 10.16 3.87", "Ta 2.34 3.33 4.11", "Ta 0.00 12.91 4.44", "Ta 2.34 6.13 4.80", "Ta 0.00 15.77 4.99", "Ta 2.34 8.99 5.13", "Ta 0.00 2.18 5.27", "Ta 2.34 11.77 5.57", "Ta 0.00 4.94 5.90", "Ta 2.34 14.56 6.17", "Ta 0.00 7.78 6.37", "Ta 2.34 0.99 6.44", "Ta 0.00 10.64 6.74", "Ta 2.34 3.80 7.01", "Ta 0.00 13.39 7.33", "Ta 2.34 6.59 7.58", "Ta 0.00 16.23 7.69", "Ta 2.34 9.45 7.85", "Ta 0.00 2.65 8.14", "Ta 2.34 12.25 8.52", "Ta 0.00 5.40 8.76", "Ta 2.34 15.03 8.95", "Ta 0.00 8.25 9.11", "Ta 2.34 1.45 9.19", "Ta 0.00 11.14 9.70", "Ta 2.34 4.30 9.94", "Ta 0.00 13.90 10.17", "Ta 2.34 7.03 10.38", "Ta 0.00 0.29 10.44", "Ta 2.34 9.83 10.48", "Ta 0.00 3.23 11.08", "Ta 2.34 12.81 11.42", "Ta 0.00 5.96 11.64", "Ta 2.34 15.58 11.69", "Ta 2.34 1.92 11.79", "Ta 0.00 8.77 11.82", "Ta 2.34 4.86 12.88", "Ta 0.00 14.63 12.96", "Ta 2.34 10.46 12.97", "Ta 2.34 7.62 13.12", "Ta 0.00 0.95 13.14", "Ta 0.00 12.01 13.34", "Ta 2.34 2.48 14.29", "Ta 2.34 16.15 14.44", "Ta 0.00 9.40 14.47", "Ta 0.00 6.62 14.49", "Ta 2.34 13.39 14.50", "Ta 0.00 3.92 14.84", "Ta 2.34 10.76 15.55", "Ta 0.00 1.11 15.81", "Ta 0.00 14.69 15.85", "Ta 2.34 7.95 15.90", "Ta 2.34 5.15 15.99", "Ta 0.00 11.95 16.49", "Ta 2.34 2.36 16.90", "Ta 0.00 9.12 17.15", "Ta 2.34 15.90 17.18", "Ta 0.00 6.28 17.35", "Ta 2.34 13.11 17.59", "Ta 0.00 3.53 17.92", "Ta 2.34 10.31 18.28", "Ta 0.00 0.67 18.46", "Ta 2.34 7.46 18.61", "Ta 0.00 14.26 18.74", "Ta 2.34 4.67 19.05", "Ta 0.00 11.50 19.38", "Ta 2.34 1.88 19.65", "Ta 0.00 8.66 19.85", "Ta 2.34 15.45 19.92", "Ta 0.00 5.80 20.22", "Ta 2.34 12.64 20.49", "Ta 0.00 3.05 20.80", "Ta 2.34 9.85 21.06", "Ta 0.00 0.21 21.16", "Ta 2.34 6.99 21.33", "Ta 0.00 13.79 21.62", "Ta 2.34 4.19 22.00", "Ta 0.00 11.04 22.23", "Ta 2.34 1.42 22.43", "Ta 0.00 8.19 22.59", "Ta 2.34 14.99 22.67", "Ta 0.00 5.30 23.18", "Ta 2.34 12.14 23.41", "Ta 0.00 2.54 23.65", "Ta 2.34 9.41 23.86", "Ta 0.00 16.15 23.91", "Ta 2.34 6.61 23.96", "Ta 0.00 13.21 24.56", "Ta 2.34 3.63 24.89", "Ta 0.00 10.48 25.11", "Ta 2.34 0.86 25.17", "Ta 2.34 14.53 25.27", "Ta 0.00 7.67 25.30", "Ta 2.34 11.58 26.36", "Ta 0.00 1.81 26.44", "Ta 2.34 5.98 26.45", "Ta 2.34 8.82 26.60", "Ta 0.00 15.49 26.62", "Ta 0.00 4.43 26.82"]}, "notes_on_the_results": {"doubts": ["The grains are distorted even in their middles (an atom's neighbours lie up to 0.16 Å from their places), so the two boundaries interact. ", "Its other forms may differ from it only in their grains' thickness.", "In r²SCAN the cleaved cell is spin-polarised."]}, "run_times": ["search for the boundary's low forms, on the learned potential NEP89 (in LAMMPS) and the learned potential PET-MAD, 4 runs: 1,016 to 1,514 s each on 16 vCPUs (AMD EPYC, Intel Xeon).", "r²SCAN relaxation of the bulk, in our DFT code (1 atoms): 16 s on 16 vCPUs (AMD EPYC).", "r²SCAN relaxation of one form of the boundary, with single points of it and of the perfect crystal, in our DFT code, 3 runs (114 to 118 atoms): 670 to 1,366 s each on 16 vCPUs (AMD EPYC, Intel Xeon).", "r²SCAN relaxation of one form of the boundary, with single points of it and of the perfect crystal, in our DFT code (226 atoms): 6,816 s on 32 vCPUs (Intel Xeon).", "r²SCAN single points of the bicrystal and the perfect crystal, in our DFT code, 3 runs (114 to 118 atoms): 74 to 110 s each on one H100.", "search for the weakest cut, on the learned potential PET-MAD (114 atoms): 90 s on 16 vCPUs (AMD EPYC).", "r²SCAN relaxation and single point of the cleaved cell, in our DFT code, 3 runs (60 to 114 atoms): 294 to 732 s each on one H100.", "PBEsol relaxation of the bulk, in our DFT code (1 atoms): 15 s on 16 vCPUs (AMD EPYC).", "PBEsol single points of the bicrystal and the perfect crystal, in our DFT code (114 atoms): 75 s on one H100.", "PBEsol single point of the cleaved cell, in our DFT code (114 atoms): 41 s on one H100.", "RPBE relaxation of the bulk, in our DFT code (1 atoms): 19 s on 16 vCPUs (AMD EPYC).", "RPBE single points of the bicrystal and the perfect crystal, in our DFT code (114 atoms): 97 s on one H100.", "RPBE single point of the cleaved cell, in our DFT code (114 atoms): 54 s on one H100.", "search for the perfect crystal's weakest flat cut, on the learned potential PET-MAD (60 atoms): 21 s on 8 vCPUs (Intel Xeon)."]}